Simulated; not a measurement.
{"formula": "NiIrGa", "space_group": "C2/m", "property": "orbital make-up of the electronic states", "method": {"name": "r²SCAN, with Löwdin's projections of the states", "program": "our DFT code", "known_error": "In our tests on 61 crystals, our DFT code and VASP agreed within 0.05 eV on a centre and 1 point on a share nine times in ten, but another choice of orbitals often changes a share by 10 to 60% of itself, and typically moves a centre by 0.1 eV, or by 0.3 for an early metal's d and 0.7 for a metal's p."}, "notes": ["Our DFT code projects the states on free atoms' orbitals, made orthogonal by Löwdin's method, and our own script averages over energy, so counts and shares are approximate.", "A shell's centre is the mean energy of the middle 80% of its filled states, over all its element's atoms, and its marks are the means around their 10% and 90% points. Its count includes its share of the bonds, so a formally empty shell has one too.", "Energies are from the Fermi level, and states are counted down to −12 eV, or −17 for Ga 4s and Ga 4p. A shell may have gaps between its marks, so its centre is a mean and needn't be a level. Weight in a distant band can pull a mark far out, and the centre too.", "Densities of states are of both spins, and are converged to about 5%, except beside narrow peaks and in dips. Those at the Fermi level are averaged over about 0.1 eV, so beside a steep edge they take in its tail.", "The rest of the states lies in shells that aren't named, such as most elements' outer s, or in no orbital, as between the atoms. Most metals' empty p shells aren't projected on, so their neighbours' counts and shares take in part of that weight.", "These states are calculated without spin–orbit coupling, which would split Ir 5d.", "The remaining notes are on the crystal's structure and ground state.", "r²SCAN can give a metal moments that are too large, or that the real one lacks, and can choose the wrong order."], "structure": {"cell": {"a": 7.896, "b": 3.875, "c": 5.157, "beta": 101.46}, "sites": [["Ni", "2a", 0, 0, 0], ["Ni", "2c", 0, 0, 0.5], ["Ir", "4i", 0.3314, 0, 0.1779], ["Ga", "4i", 0.3413, 0, 0.6764]], "relaxed_in": "r²SCAN", "starting_structure": "a calculated one from the Alexandria database"}, "values": {"filled_shells": {"Ni 3d": {"electrons_per_atom": 8.8, "centre_eV": -1.94, "lower_mark_eV": -4.0, "upper_mark_eV": -0.7}, "Ir 5d": {"electrons_per_atom": 8.1, "centre_eV": -3.03, "lower_mark_eV": -5.6, "upper_mark_eV": -0.8}, "Ga 4s": {"electrons_per_atom": 1.1, "centre_eV": -7.8, "lower_mark_eV": -10.3, "upper_mark_eV": -3.1}, "Ga 4p": {"electrons_per_atom": 2.3, "centre_eV": -4.62, "lower_mark_eV": -8.4, "upper_mark_eV": -1.4}}, "states_at_the_fermi_level_per_eV_per_atom": 0.45, "mean_states_per_eV_per_atom_in_ranges_from_the_fermi_level": {"−1.5 to 0 eV": 1.4, "−0.3 to 0 eV": 0.57, "0 to 0.3 eV": 0.51, "0 to 1.5 eV": 0.39}, "shares_at_the_fermi_level_percent": {"Ni 3d": 46, "Ir 5d": 37, "Ga 4p": 9, "Ga 4s": 2, "the rest": 6}, "states_at_the_fermi_level_per_eV_per_atom_of_its_element": {"Ni 3d": 0.62, "Ir 5d": 0.5, "Ga 4s": 0.021, "Ga 4p": 0.12}}, "ground_state": {"method": "r²SCAN", "program": "our DFT code", "energy_above_hull_meV_per_atom": 17, "magnetic_order": "ferromagnetic"}, "notes_on_the_results": {"notes": ["Within 1.5 eV of the Fermi level the density of states, per eV and atom and averaged over about 0.1 eV, is highest (2.21) at −1.40 eV. It stays above half of that from −1.98 to −0.63 eV, which reaches beyond those 1.5 eV. Within 1.5 eV of the Fermi level it is lowest (0.26) at +1.15 eV."]}, "run_times": {"this_property": ["Our DFT code, r²SCAN single point with density of states (6 atoms, 700 k-points, 4,693-point k-mesh for the density of states, spin-polarised): 70 s on 16 vCPUs (AMD EPYC)."]}}